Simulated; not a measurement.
{"formula": "TlCdI3", "space_group": "Pnma", "property": "refractive index and optical absorption", "method": {"name": "r²SCAN+rVV10 by independent particles, moved to HSE06's gap, without excitons, local fields, phonons or spin–orbit coupling", "program": "dft", "known_error": "In our tests on 54 crystals with direct gaps over 1.2 eV, it missed the refractive index measured below the gap by 3% on average, while Abbe numbers were about a quarter too high, and absorption near the edge was often only half the measured."}, "notes": ["If p, d or f levels of Tl and I form a band edge, spin–orbit coupling mixes them, which can brighten a weak or forbidden transition, though not one that parity forbids, and can shrink the spread between polarisations.", "The onsets share the error of HSE06's gap. In our tests on ten halides of Tl or Pb, HSE06 without spin–orbit coupling missed the measured gap by 0.3 eV on average, either way.", "In our tests on five halides of Tl or Pb, HSE06's gap with the coupling was 0.4 to 1.0 eV narrower than the measured one.", "Coordinates of k are in the reciprocal axes of the conventional cell.", "The remaining notes are on the crystal's structure and ground state.", "Without spin–orbit coupling, the gap in r²SCAN+rVV10 of a halide of Tl or Pb is typically about 10% too narrow.", "With spin–orbit coupling a gap in r²SCAN+rVV10 is usually too narrow, so it needn't be nearer the real one than the gap without."], "caution": "Some of these results are doubtful; see the notes after them.", "values": {"refractive_index_at_long_wavelengths": 2.38, "electronic_permittivity": 5.69, "refractive_index_at_589_nm": 2.54, "refractive_index_at_589_nm_by_polarisation": {"along a": 2.54, "along b": 2.53, "along c": 2.56}, "birefringence_at_long_wavelengths": 0.025, "birefringence_at_589_nm": 0.031, "abbe_number": 11, "onset_of_direct_absorption_at_1_per_μm_eV": 3.2, "onset_above_band_gap_eV": 0.37, "onset_of_direct_absorption_at_10_per_μm_eV": 3.6, "direct_absorption_at_589_nm_per_μm": 0, "efficiency_of_an_ideal_solar_cell_0.5_μm_thick_by_direct_absorption_percent": 3.2}, "structure": {"cell": {"a": 10.08, "b": 4.394, "c": 16.24}, "sites": [["Tl", "4c", 0.0596, 0.25, 0.176], ["Cd", "4c", 0.333, 0.25, 0.9444], ["I", "4c", 0.2087, 0.25, 0.7846], ["I", "4c", 0.3377, 0.25, 0.5106], ["I", "4c", 0.477, 0.25, 0.1078]], "relaxed_in": "r²SCAN+rVV10", "starting_structure": "a calculated one from the Materials Project"}, "ground_state": {"method": "r²SCAN+rVV10", "program": "dft", "energy_above_hull_meV_per_atom": 2, "magnetic_order": "none"}, "notes_on_the_results": {"notes": ["Every transition is moved up by 0.41 eV, which makes the least direct gap 2.92 eV, as in HSE06. The band gap in HSE06 is 2.82 eV, and without phonons nothing is absorbed between the two.", "The transition across r²SCAN+rVV10's least direct gap, at a point near k = (0, 0, 0.37), is weak: its Kane energy 2|p|²/m is 0.22 eV, as a mean over polarisations (0.67 along a, 0.00 along b and 0.00 along c). The first transition at that point whose mean Kane energy is 1 eV or more lies 0.49 eV higher.", "Some polarisation reaches 1 per μm at 3.06 eV, and at 3.28 eV all of them do, a spread of 0.23 eV. By axis, it is first reached at 3.06 eV along a, 3.28 eV along b and 3.23 eV along c.", "Up to 10 eV, the mean ε₂, smoothed by 0.1 eV, has peaks of 11 at 5.0 eV and 5.7 at 7.2 eV.", "Sunlight (AM1.5G) offers 2.9 mA/cm² above the band gap of 2.82 eV, of which a film 500 nm thick on a mirror, with no reflection at its front, absorbs 1.4 by direct transitions. With only the radiative loss of a perfect absorber with that gap, a film's efficiency would be 3.2%.", "Spin–orbit coupling, which is left out, narrows the least direct gap by 0.23 eV, and may move the onsets by as much. The Abbe number would be lower, with the edge so near to blue light.", "The remaining notes are on the crystal's structure and ground state.", "Learned potentials relaxed some other structures of this formula and put them higher, and DFT didn't calculate them, so one may still be lower.", "The ground state's band edges weren't searched for again with spin–orbit coupling, so its gap with that may be too wide."]}, "run_times": {"this_property": ["HSE06 single point with band energies (20 atoms, 20 k-points, bands at 9 k-points): 40 s on 32 vCPUs (AMD EPYC).", "r²SCAN+rVV10 single point with independent-particle optics (20 atoms, 30 k-points, 290 bands, k·p interpolation between the k-points): 5.0 min on 4 vCPUs (Intel Xeon).", "r²SCAN+rVV10 single point with independent-particle optics (20 atoms, 30 k-points, 1 k-point for the optics, 49 empty bands): 2.3 min on 4 vCPUs (Intel Xeon).", "Together these used 51 vCPU-minutes."]}}